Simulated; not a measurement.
{"formula": "SrAgZnF6", "space_group": "C2/c", "property": "Bader charges", "method": {"name": "r²SCAN, with Bader's analysis of the density", "program": "our DFT code", "known_error": "In our tests on over 100 crystals, our DFT code's and VASP's mean charges of an element differed by 0.01 e in the median, and by about 0.3 e at most, in perchlorates, where our DFT code's match a calculation with all the electrons."}, "notes": ["Sites are numbered by element in the order of the structure's list, and are given only where an element's atoms differ by 0.05 e or more.", "A Bader charge is not an oxidation state: in a salt it's usually smaller, and in an alloy it also counts how the atoms share the space.", "Our own script averages the atoms' charges, and gives any maximum of the density on a bond between two like atoms of a non-metal or metalloid to those atoms.", "The remaining notes are on the crystal's structure and ground state.", "r²SCAN can choose the wrong magnetic order, or give one to a crystal that really has none."], "caution": "The crystal's structure or ground state is in some doubt; see the notes after the results.", "values": {"mean_charges_e": {"Ag": 1.26, "Sr": 1.75, "Zn": 1.51, "F": -0.75}, "charges_of_unlike_sites_e": {"F1": -0.8, "F2": -0.73, "F3": -0.74}, "mean_basin_volumes_Å3": {"Ag": 15.6, "Sr": 17.9, "Zn": 8.6, "F": 15.9}}, "structure": {"cell": {"a": 5.735, "b": 9.347, "c": 10.311, "beta": 92.04}, "sites": [["Ag", "4e", 0, 0.3284, 0.25], ["Sr", "4a", 0, 0, 0], ["Zn", "4e", 0, 0.6687, 0.25], ["F", "8f", 0.14, 0.1915, 0.8702], ["F", "8f", 0.1446, 0.4977, 0.8572], ["F", "8f", 0.1912, 0.1675, 0.353]], "relaxed_in": "r²SCAN", "starting_structure": "a calculated one from the Alexandria database"}, "ground_state": {"method": "r²SCAN", "program": "our DFT code", "energy_above_hull_meV_per_atom": 69, "magnetic_order": "antiferromagnetic", "kind_of_order_is_decided_in_this_method": false}, "notes_on_the_results": {"notes": ["The remaining notes are on the crystal's structure and ground state.", "The crystal's relaxation began in space group P-31c with 18 atoms in the primitive cell, and didn't keep that symmetry.", "The magnetic order is undecided, since the lowest states are too close to rank with confidence.", "The gap depends on the order: in r²SCAN and on the same k-points, another state, with a net moment of 1.0 μB per formula unit, has a gap that is 0.06 eV narrower.", "Without a U, the gap in r²SCAN of a compound with moments on an open d shell can be several times too narrow."]}, "run_times": {"this_property": ["Our DFT code, r²SCAN single point with Bader charges (36 atoms, 84 k-points, spin-polarised): 3.1 min on 16 vCPUs (AMD EPYC)."]}}